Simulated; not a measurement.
{"formula": "InGaN2", "space_group": "I-42d", "property": "electronic permittivity and Born charges", "method": {"name": "HSE06 perturbation theory, with the ions held, on the structure from r²SCAN", "program": "dft", "known_error": "In our tests of HSE06 on 19 crystals without moments, the electronic permittivity was typically 2% from the measured one, and at worst 35% too low."}, "notes": ["The structure's stability wasn't tested in HSE06."], "caution": "Some of these results are doubtful; see the notes after them.", "values": {"electronic_permittivity": null, "refractive_index": null, "principal_refractive_indices": null, "birefringence": null, "reflectance_below_the_gap": null, "electronic_polarisability_Å3_per_formula_unit": null, "electronic_permittivity_tensor": null, "born_charges_e": null}, "structure": {"cell": {"a": 4.771, "c": 9.364}, "sites": [["In", "4a", 0, 0, 0], ["Ga", "4b", 0, 0, 0.5], ["N", "8d", 0.2863, 0.25, 0.125]], "relaxed_in": "r²SCAN", "starting_structure": "a calculated one from the Alexandria database"}, "ground_state": {"method": "r²SCAN", "program": "dft", "energy_above_hull_meV_per_atom": 33, "magnetic_order": "none"}, "notes_on_the_results": {"notes": ["The numbers that follow are only as calculated, and are too unsure to count as results. The response to a field didn't converge with the k-points of our usual mesh, and no finer one was run.", "Electronic permittivity ε∞, with the ions held: 5.98 in the plane of a and b and 5.89 along c, with a mean of 5.95. Well below the gap and above the vibrations, the mean gives a refractive index of 2.439, and the birefringence is 0.019, with the lower index for a field along c.", "Born charges in e, as means over directions: In +2.90, Ga +2.74, N −2.82.", "Where the gap without exact exchange is narrow or closed, as it is here, HSE06's electronic permittivity can be far off.", "The remaining notes are on the crystal's structure and ground state.", "At its size, the gap in r²SCAN is typically 20 to 40% too narrow, by our tests, and can be under half the real one."]}, "run_times": {"this_property": ["HSE06 single point (8 atoms, 75 k-points): 12 s on 16 vCPUs (AMD EPYC).", "HSE06 DFPT permittivity and Born charges with their ground state (8 atoms, 75 k-points): 4.8 min on 16 vCPUs (AMD EPYC).", "Together these used 79 vCPU-minutes."]}}